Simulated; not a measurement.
{"subject": "A step of wet etching: the Si–Si bond of Si(OSiH₃)(SiH₃)₂–SiH₃, attacked in water by F⁻, with 3 further water molecules", "context": "The cluster is a free molecule that stands for one site of silicon under its native oxide, with no lattice to hold it. The etchant is met in ammonium fluoride and buffered HF. Clusters and etchants are crossed systematically, so this needn't be a workable etch, and one step's rate isn't a film's etch rate.", "cluster_smiles": "[SiH3]O[Si:1]([SiH3])([SiH3])[SiH3:2]", "etchant_smiles": "[F-:3]", "numbered_atoms": "1 is the centre, 2 leaves it, and 3 or an atom like it attacks. Protons on N, O, S and halogens are free to move, so the names are of the starting forms.", "total_charge": -1, "method": {"search": "A learned potential (OrbMol-v2), with a correction for the solvent that we fitted to DFT, searched at random for the complexes, intermediates and saddles, with protons passing directly or by way of the other molecules. It kept only paths on which the named etchant breaks the named bond, though a water may bind the centre too, and which leave the cluster's other bonds whole. So an attack by another of the molecules, on another bond or on a capping group may be faster. Most of that search ran on a quicker network that we taught to copy the potential, which then refined the lowest. All structures are closed shells, so no path by way of radicals, or of the solid's own electrons and holes, was searched.", "structures_and_vibrations": "B3LYP-D4 in PySCF, in a C-PCM continuum of water with SMD's radii (but at least 2 Å for metals), then converged the lowest candidates, followed each saddle downhill to both its ends by relaxations in short steps, and gave the vibrations, by differences of its forces. Its basis is def2-SVP on H to F, and def2-TZVP on heavier atoms without the main groups' f functions, with diffuse functions on N, chalcogens and halogens. Every structure, vibration and energy here is from DFT or beyond. ", "energies": "Final energies are single points by PySCF, in the def2-TZVPD basis with density fitting, in SMD's continuum of water at 25 °C, with SMD18's radii for Br and I and at least 2 Å for each metal. Elements past Kr have def2's scalar-relativistic core potentials, and there is no other relativity, no spin–orbit coupling and no counterpoise correction. The second continuum is C-PCM, with 1.2 times the van der Waals radii (1.32 Å for H, and at least 2.4 Å for metals) and no surface tensions. The values in a vacuum are on the same structures. There most ions with two or more negative charges don't bind their last electrons, which only the basis holds in. CCSD(T) is a composite estimate of its basis limit in a vacuum, with ωB97M-V's solvation energy added: Hartree–Fock in quadruple zeta, MP2's correlation extrapolated from triple and quadruple zeta (both by PySCF), and Psi4's DLPNO-CCSD(T) less its local MP2 in triple zeta, with its normal cut-offs, but for a tight one on pairs and looser ones on triples. The bases are jun-cc-pV(n+d)Z for H, B to F and Al to Cl, cc-pwCVnZ for the d block, and aug-cc-pwCVnZ less its highest diffuse shell for the heavier p block, with core potentials from Cu on. The d block's outer cores and the heavier p block's d shells are correlated, and other cores are frozen. On 14 small reactions of ours, the local approximation was 0.014 eV (0.6% of their mean size) from canonical CCSD(T) on average, and at most 0.04 eV (3%), and bound every complex a little too weakly.", "charges_and_bond_orders": "Charges, Wiberg's bond orders (both in intrinsic atomic orbitals) and frontier levels are ωB97M-V's in SMD. Atoms are numbered by their lines in that point's own structure, and angles are in degrees.", "free_energies": "A free energy adds to each method's energy the zero-point and thermal terms of a rigid rotor and harmonic oscillator, with Grimme's free-rotor entropy for soft modes, at 1 mol/L. Each state is the lowest arrangement that was found for it, with no symmetry number or entropy of conformers, so values are for one bond. Changes of conformer and of hydrogen bonds, the moves of protons away from an intermediate's centre or within the reactants' and products' complexes, and a metal's uptake of water are all taken to be fast.", "barriers_and_rates": "The barrier is the largest rise in free energy along the path, from the separate reactants, their complex, or any intermediate that is reached before that rise's top. B3LYP-D4, with estimated thermal terms, judges which minima off the path are so reached. But where such a minimum seemed deep enough to raise the barrier, and its way in lay within about 30 kJ/mol of that top, ωB97M-V at 25 °C settles it for all methods. Every method's barrier is along the path that is lowest by ωB97M-V, which needn't be its own lowest. Rates are Eyring's, with no tunnelling or recrossing. The continuum is that of pure water at 25 °C at every temperature, which is a rough stand-in for a hot or concentrated bath, and its own entropy is counted in the energy. Bringing molecules together costs a gas's entropy here, so a barrier from the separate reactants probably grows too fast with temperature, by roughly 15 kJ/mol in 100 K, and these rates give no reliable activation energy."}, "known_errors": "These calculations missed their check against measurements, in every method. On 31 measured rates of molecules in water, ωB97M-V's barriers are 13 kJ/mol (17%) off on average, which is over a hundredfold in rate. It orders 49 of 53 clearly different pairs of molecules' rates rightly, but its differences are about as far off as the measured ones are large. Against 19 etch rates of Si, Ge and their compounds, each taken as one site's barrier, it's 27 kJ/mol (30%) off, and orders only 16 of 21 clear pairs rightly, so it doesn't predict selectivities. Its 22 activation energies are 30 kJ/mol (51%) too low on average. No molecule tested an oxidation, fluoride's attack on Si, or any bond of Si or Ge but Si–O, and nothing tested HfO₂, ZrO₂, a low-k film or any III–V compound but AlN. For Si–Si and Si–H bonds, ωB97M-V's barriers are 4 kJ/mol (5%) off on average against five etch rates of silicon, in baths with no oxidant. In our own tests, three new searches in place of the one, with an earlier and less thorough way of following them up, moved 102 barriers by 4 kJ/mol (6%) on average, 13 of them by over 10, and by at most 26. Converging and vibrating the structures again in a triple-zeta basis on every atom moved 21 smaller cases' barriers by 1.2 kJ/mol (1.4%) on average, and by at most 4. The forces leave out the grid's response. Adding it, on a finer grid, moved 34 structures' free energies by 0.3 kJ/mol on average (0.4% of a typical barrier), and by at most 3.", "separate_reactants": {"about": "The zero of every level is the cluster alone at 1 mol/L, and the etchant together with its waters at 1 mol/L, each in the continuum.", "cluster": {"centre": "Si3", "centre's_charge": 0.5, "centre's_neighbours": [{"atoms": "Si3–Si6", "group": "SiH₃, which leaves", "length_ang": 2.354, "bond_order": 0.96, "charge": 0.36}, {"atoms": "Si3–O2", "group": "O(Si)", "length_ang": 1.665, "bond_order": 0.71, "charge": -1.0, "hydrogen_bonds_accepted": 0, "angle_from_the_leaving_atom": 110}, {"atoms": "Si3–Si4", "group": "SiH₃", "length_ang": 2.354, "bond_order": 0.96, "charge": 0.36, "angle_from_the_leaving_atom": 109}, {"atoms": "Si3–Si5", "group": "SiH₃", "length_ang": 2.349, "bond_order": 0.97, "charge": 0.39, "angle_from_the_leaving_atom": 110}], "highest_filled_eV": -9.349, "lowest_empty_eV": 0.7}, "etchant_with_its_waters": {"molecules": "F⁻ + 3 H₂O", "highest_filled_eV": -11.043, "imaginary_modes_counted_as_real_per_cm": ["44i"]}}, "mechanism": "associative: the centre takes a new group, and the bond breaks afterwards", "lowest_path_found": [{"point": "the reactants' complex", "molecules": "Si₅H₁₂O + F⁻ + 3 H₂O", "free_energy_at_25_C_kJ_per_mol": {"ωB97M-V": 23.2, "PBE0-D3(BJ)": 33.1, "r²SCAN-D4": 25.4, "LC-ωPBE-D3(BJ)": 31.9, "ωB97M-V in C-PCM": 23.0}, "energy_without_thermal_terms_by_ωB97M-V_kJ_per_mol": -47.5, "centre": "Si3", "centre's_charge": 0.51, "centre's_neighbours": [{"atoms": "Si3–Si6", "group": "SiH₃, which leaves", "length_ang": 2.343, "bond_order": 0.96, "charge": 0.38}, {"atoms": "Si3–O2", "group": "O(Si)", "length_ang": 1.702, "bond_order": 0.64, "charge": -1.02, "hydrogen_bonds_accepted": 0, "angle_from_the_leaving_atom": 106}, {"atoms": "Si3–Si4", "group": "SiH₃", "length_ang": 2.338, "bond_order": 0.97, "charge": 0.41, "angle_from_the_leaving_atom": 113}, {"atoms": "Si3–Si5", "group": "SiH₃", "length_ang": 2.342, "bond_order": 0.96, "charge": 0.38, "angle_from_the_leaving_atom": 113}], "imaginary_modes_counted_as_real_per_cm": ["11i"]}, {"point": "saddle 1", "what": "Between the two ends of its descents, Si3–F7 forms.", "unstable_mode_per_cm": "78i", "that_mode_mostly_changes": ["Si3–F7"], "free_energy_at_25_C_kJ_per_mol": {"ωB97M-V": 49.6, "PBE0-D3(BJ)": 60.8, "r²SCAN-D4": 51.7, "LC-ωPBE-D3(BJ)": 61.8, "ωB97M-V in C-PCM": 47.2}, "energy_without_thermal_terms_by_ωB97M-V_kJ_per_mol": -28.5, "centre": "Si3", "centre's_charge": 0.6, "centre's_neighbours": [{"atoms": "Si3–Si6", "group": "SiH₃, which leaves", "length_ang": 2.347, "bond_order": 0.95, "charge": 0.36}, {"atoms": "Si3–O2", "group": "O(Si)", "length_ang": 1.691, "bond_order": 0.68, "charge": -0.98, "hydrogen_bonds_accepted": 1, "angle_from_the_leaving_atom": 119}, {"atoms": "Si3–Si4", "group": "SiH₃", "length_ang": 2.384, "bond_order": 0.9, "charge": 0.27, "angle_from_the_leaving_atom": 102}, {"atoms": "Si3–Si5", "group": "SiH₃", "length_ang": 2.345, "bond_order": 0.95, "charge": 0.38, "angle_from_the_leaving_atom": 114}, {"atoms": "Si3–F7", "group": "F", "length_ang": 2.211, "bond_order": 0.16, "charge": -0.69, "hydrogen_bonds_accepted": 1, "angle_from_the_leaving_atom": 81}]}, {"point": "intermediate 1", "what": "an adduct", "molecules": "Si₅H₁₂OF⁻ + 3 H₂O", "free_energy_at_25_C_kJ_per_mol": {"ωB97M-V": 33.9, "PBE0-D3(BJ)": 48.1, "r²SCAN-D4": 40.2, "LC-ωPBE-D3(BJ)": 45.2, "ωB97M-V in C-PCM": 30.8}, "energy_without_thermal_terms_by_ωB97M-V_kJ_per_mol": -44.0, "centre": "Si3", "centre's_charge": 0.56, "centre's_neighbours": [{"atoms": "Si3–Si6", "group": "SiH₃, which leaves", "length_ang": 2.35, "bond_order": 0.95, "charge": 0.37}, {"atoms": "Si3–O2", "group": "O(Si)", "length_ang": 1.811, "bond_order": 0.49, "charge": -1.03, "hydrogen_bonds_accepted": 1, "angle_from_the_leaving_atom": 90}, {"atoms": "Si3–Si4", "group": "SiH₃", "length_ang": 2.351, "bond_order": 0.95, "charge": 0.36, "angle_from_the_leaving_atom": 132}, {"atoms": "Si3–Si5", "group": "SiH₃", "length_ang": 2.351, "bond_order": 0.95, "charge": 0.36, "angle_from_the_leaving_atom": 112}, {"atoms": "Si3–F7", "group": "F", "length_ang": 1.952, "bond_order": 0.3, "charge": -0.67, "hydrogen_bonds_accepted": 1, "angle_from_the_leaving_atom": 88}]}, {"point": "held point 1", "what": "No lower saddle was found for this part, in which Si3–Si6 breaks. In its place this is the structure relaxed with Si3–Si6 held apart, from which DFT falls to the bonded side when it's let go.", "force_left_on_that_bond_eV_per_ang": 0.13, "free_energy_at_25_C_kJ_per_mol": {"ωB97M-V": 65.8, "PBE0-D3(BJ)": 81.5, "r²SCAN-D4": 74.0, "LC-ωPBE-D3(BJ)": 91.4, "ωB97M-V in C-PCM": 60.9}, "energy_without_thermal_terms_by_ωB97M-V_kJ_per_mol": 5.9, "centre": "Si3", "centre's_charge": 1.09, "centre's_neighbours": [{"atoms": "Si3–Si6", "group": "SiH₃, which leaves", "length_ang": 3.816, "bond_order": 0.06, "charge": -0.29}, {"atoms": "Si3–O2", "group": "O(Si)", "length_ang": 1.637, "bond_order": 0.75, "charge": -1.0, "hydrogen_bonds_accepted": 0, "angle_from_the_leaving_atom": 91}, {"atoms": "Si3–Si4", "group": "SiH₃", "length_ang": 2.352, "bond_order": 0.94, "charge": 0.33, "angle_from_the_leaving_atom": 68}, {"atoms": "Si3–Si5", "group": "SiH₃", "length_ang": 2.359, "bond_order": 0.93, "charge": 0.32, "angle_from_the_leaving_atom": 71}, {"atoms": "Si3–F7", "group": "F", "length_ang": 1.652, "bond_order": 0.58, "charge": -0.6, "hydrogen_bonds_accepted": 0, "angle_from_the_leaving_atom": 165}], "other_imaginary_modes_counted_as_real_per_cm": ["24i"]}, {"point": "intermediate 2", "what": "an intermediate with the bond broken and a new group on the centre", "molecules": "Si₄H₉OF + SiH₃⁻ + 3 H₂O", "free_energy_at_25_C_kJ_per_mol": {"ωB97M-V": 62.9, "PBE0-D3(BJ)": 79.2, "r²SCAN-D4": 73.0, "LC-ωPBE-D3(BJ)": 88.3, "ωB97M-V in C-PCM": 56.8}, "energy_without_thermal_terms_by_ωB97M-V_kJ_per_mol": -5.7, "centre": "Si3", "centre's_charge": 1.06, "centre's_neighbours": [{"atoms": "Si3–Si6", "group": "SiH₃, which leaves", "length_ang": 3.29, "bond_order": 0.14, "charge": -0.24}, {"atoms": "Si3–O2", "group": "O(Si)", "length_ang": 1.652, "bond_order": 0.72, "charge": -1.0, "hydrogen_bonds_accepted": 0, "angle_from_the_leaving_atom": 72}, {"atoms": "Si3–Si4", "group": "SiH₃", "length_ang": 2.342, "bond_order": 0.94, "charge": 0.32, "angle_from_the_leaving_atom": 78}, {"atoms": "Si3–Si5", "group": "SiH₃", "length_ang": 2.339, "bond_order": 0.94, "charge": 0.35, "angle_from_the_leaving_atom": 79}, {"atoms": "Si3–F7", "group": "F", "length_ang": 1.664, "bond_order": 0.55, "charge": -0.61, "hydrogen_bonds_accepted": 0, "angle_from_the_leaving_atom": 173}]}, {"point": "saddle 2", "what": "Between the two ends of its descents, H24 moves from O8 to O9 and H25 moves from O9 to Si6.", "unstable_mode_per_cm": "1499i", "that_mode_mostly_changes": ["O9–H25", "Si6–H25"], "free_energy_at_25_C_kJ_per_mol": {"ωB97M-V": 87.9, "PBE0-D3(BJ)": 101.7, "r²SCAN-D4": 84.8, "LC-ωPBE-D3(BJ)": 108.9, "ωB97M-V in C-PCM": 83.5}, "energy_without_thermal_terms_by_ωB97M-V_kJ_per_mol": 36.8, "centre": "Si3", "centre's_charge": 1.11, "centre's_neighbours": [{"atoms": "Si3–Si6", "group": "SiH₄, which leaves", "length_ang": 4.104, "bond_order": 0, "charge": 0.11}, {"atoms": "Si3–O2", "group": "O(Si)", "length_ang": 1.652, "bond_order": 0.71, "charge": -1.01, "hydrogen_bonds_accepted": 0, "angle_from_the_leaving_atom": 87}, {"atoms": "Si3–Si4", "group": "SiH₃", "length_ang": 2.349, "bond_order": 0.93, "charge": 0.33, "angle_from_the_leaving_atom": 69}, {"atoms": "Si3–Si5", "group": "SiH₃", "length_ang": 2.35, "bond_order": 0.93, "charge": 0.34, "angle_from_the_leaving_atom": 70}, {"atoms": "Si3–F7", "group": "F", "length_ang": 1.643, "bond_order": 0.59, "charge": -0.59, "hydrogen_bonds_accepted": 0, "angle_from_the_leaving_atom": 172}], "other_changing_bonds": [{"atoms": "Si6–H25", "length_ang": 1.769, "bond_order": 0.65}, {"atoms": "O9–H25", "length_ang": 1.344, "bond_order": 0.31}], "other_imaginary_modes_counted_as_real_per_cm": ["22i"]}, {"point": "the products' complex", "molecules": "Si₄H₁₀O₂F⁻ + SiH₄ + 2 H₂O", "free_energy_at_25_C_kJ_per_mol": {"ωB97M-V": -61.9, "PBE0-D3(BJ)": -28.7, "r²SCAN-D4": -48.4, "LC-ωPBE-D3(BJ)": -39.2, "ωB97M-V in C-PCM": -64.7}, "energy_without_thermal_terms_by_ωB97M-V_kJ_per_mol": -130.3, "centre": "Si3", "centre's_charge": 1.14, "centre's_neighbours": [{"atoms": "Si3–Si6", "group": "SiH₄, which leaves", "length_ang": 4.275, "bond_order": 0, "charge": 0.58}, {"atoms": "Si3–O2", "group": "O(Si)", "length_ang": 1.773, "bond_order": 0.53, "charge": -1.05, "hydrogen_bonds_accepted": 0}, {"atoms": "Si3–Si4", "group": "SiH₃", "length_ang": 2.361, "bond_order": 0.9, "charge": 0.28}, {"atoms": "Si3–Si5", "group": "SiH₃", "length_ang": 2.358, "bond_order": 0.9, "charge": 0.3}, {"atoms": "Si3–F7", "group": "F", "length_ang": 1.855, "bond_order": 0.36, "charge": -0.64, "hydrogen_bonds_accepted": 1}, {"atoms": "Si3–O8", "group": "OH", "length_ang": 1.7, "bond_order": 0.68, "charge": -0.87, "hydrogen_bonds_accepted": 1}]}], "barrier": {"at_25_C_kJ_per_mol": {"ωB97M-V": 87.9, "PBE0-D3(BJ)": 101.7, "r²SCAN-D4": 84.8, "LC-ωPBE-D3(BJ)": 108.9, "ωB97M-V in C-PCM": 83.5}, "range_over_the_methods_kJ_per_mol": 25.4, "that_range_as_percent_of_ωB97M-V's_barrier": 29, "by_ωB97M-V_it_runs": "from the separate reactants to saddle 2", "its_parts_by_ωB97M-V_kJ_per_mol": {"energy_in_a_vacuum": -36.1, "the_continuum": 72.8, "zero_point_energy": -9.2, "thermal_enthalpy": -2.3, "minus_T_times_entropy": 62.6}, "the_same_rise_by_the_structures'_B3LYP-D4_kJ_per_mol": 109.6}, "rates": [{"celsius": 25, "barrier_by_ωB97M-V_kJ_per_mol": 87.9, "log10_of_the_rate_per_second_with_1_mol_per_L_of_etchant": {"ωB97M-V": -2.6, "PBE0-D3(BJ)": -5.0, "r²SCAN-D4": -2.1, "LC-ωPBE-D3(BJ)": -6.3, "ωB97M-V in C-PCM": -1.8}, "log10_of_the_dilute_rate_constant_from_the_separate_reactants_by_ωB97M-V_L_per_mol_s": -2.6}, {"celsius": 80, "barrier_by_ωB97M-V_kJ_per_mol": 98.8, "log10_of_the_rate_per_second_with_1_mol_per_L_of_etchant": {"ωB97M-V": -1.7, "PBE0-D3(BJ)": -3.8, "r²SCAN-D4": -1.3, "LC-ωPBE-D3(BJ)": -4.8, "ωB97M-V in C-PCM": -1.1}}], "net_reaction": {"about": "That bond's reaction with the neutral reagent, between separate molecules in the continuum with no explicit water, each at 1 mol/L but for water, which is pure. Against eight measured equilibria, ωB97M-V's net reactions are 28 kJ/mol (109%) too favourable for the four in which HF replaces a borate's OH, and 6 (47%) off on average for the rest. Against the NBS tables (Wagman et al., J. Phys. Chem. Ref. Data 11, Suppl. 2, 1982), ωB97M-V in SMD hydrates a lone HF 14 kJ/mol (43%) too weakly, and a water 4 kJ/mol (16%) too strongly, which by itself makes the side with HF too high.", "smiles": "F + [SiH3]O[Si]([SiH3])([SiH3])[SiH3] >> F[Si]([SiH3])([SiH3])O[SiH3] + [SiH4]", "free_energy_at_25_C_kJ_per_mol": {"ωB97M-V": -131.6, "PBE0-D3(BJ)": -106.4, "r²SCAN-D4": -124.8, "LC-ωPBE-D3(BJ)": -114.4, "CCSD(T)": -124.7, "ωB97M-V in C-PCM": -133.0}, "energy_without_thermal_terms_by_ωB97M-V_kJ_per_mol": -123.9}, "other_saddles_or_held_points": {"about": "These are the structures' own B3LYP-D4 energies, with no thermal terms, above the reactants' complex. None is on the paths above.", "list": [{"between": ["the products' complex", "an intermediate with the bond broken and a new group on the centre"], "is_a_saddle": true, "energy_kJ_per_mol": 78.7, "changing_bonds_ang": ["Si–O 1.88", "Si–H 1.92", "O–H 1.18"]}]}, "starts_in_the_search": 8775, "series": ["Si–SiH₃, with SiH₃ or OSiH₃ on the centre, in which what changes is the number of OSiH₃ groups on the centre", "Si(OSiH₃)(SiH₃)₂–SiH₃ with each etchant"], "structures_ang": {"the separate cluster": ["Si -1.053 0.583 2.616", "O -0.591 -0.292 1.300", "Si 0.070 -0.234 -0.226", "Si 2.271 0.591 -0.116", "Si 0.070 -2.420 -1.088", "Si -1.213 1.175 -1.609", "H 0.110 1.326 3.163", "H -1.571 -0.360 3.632", "H -2.113 1.548 2.233", "H 2.855 0.616 -1.483", "H 2.290 1.974 0.434", "H 3.120 -0.270 0.751", "H -1.315 -2.955 -1.170", "H 0.876 -3.326 -0.227", "H 0.660 -2.408 -2.453", "H -2.615 0.690 -1.710", "H -0.616 1.198 -2.971", "H -1.234 2.564 -1.076"], "the reactants' complex": ["Si -2.325 0.429 -3.488", "O -2.126 -0.248 -2.010", "Si -1.134 -0.118 -0.633", "Si -1.930 -1.777 0.810", "Si 1.061 -0.476 -1.365", "Si -1.461 2.045 0.209", "F 0.318 0.007 1.374", "O 3.970 -0.260 2.288", "O 2.124 1.810 1.832", "O 1.727 -1.956 2.315", "H -1.420 1.598 -3.652", "H -2.019 -0.565 -4.546", "H -3.730 0.880 -3.644", "H -2.323 -1.226 2.133", "H -3.139 -2.441 0.238", "H -0.921 -2.845 1.034", "H 1.661 -1.698 -0.768", "H 1.954 0.675 -1.068", "H 1.088 -0.667 -2.848", "H -0.216 2.858 0.171", "H -2.475 2.776 -0.609", "H -1.961 2.034 1.610", "H 3.279 -0.959 2.310", "H 3.443 0.551 2.111", "H 2.256 2.296 1.005", "H 1.400 1.152 1.627", "H 1.146 -1.237 1.938", "H 1.754 -2.637 1.626"], "saddle 1": ["Si -2.057 -0.838 -1.079", "O -0.597 -1.165 -0.365", "Si 0.126 -0.601 1.056", "Si 1.490 -2.522 1.420", "Si -1.183 -0.524 3.000", "Si 1.738 1.099 0.915", "F -1.221 1.099 0.626", "O 1.300 -0.968 -2.529", "O -0.807 2.861 -1.204", "O 0.644 1.663 -3.188", "H -3.166 -0.786 -0.100", "H -2.300 -1.997 -1.979", "H -2.039 0.374 -1.924", "H 2.300 -2.387 2.670", "H 0.704 -3.786 1.576", "H 2.471 -2.788 0.323", "H -2.605 -0.836 2.690", "H -1.139 0.813 3.654", "H -0.741 -1.517 4.024", "H 3.052 0.629 1.445", "H 1.368 2.315 1.690", "H 1.967 1.513 -0.494", "H 0.717 -1.166 -1.772", "H 1.076 -0.038 -2.762", "H -0.967 2.193 -0.475", "H -0.314 3.583 -0.788", "H 0.119 2.102 -2.469", "H 0.063 1.674 -3.962"], "intermediate 1": ["Si 0.460 3.180 0.654", "O -0.124 1.666 0.475", "Si 0.526 -0.022 0.575", "Si 1.526 0.014 -1.553", "Si 2.056 0.213 2.344", "Si -1.571 -0.766 1.329", "F 1.105 -1.885 0.570", "O -2.112 -1.359 -2.236", "O -0.323 -3.226 -1.224", "O -1.749 1.415 -1.882", "H 0.172 3.719 2.010", "H 1.935 3.220 0.450", "H -0.179 4.076 -0.345", "H 1.616 1.392 -2.117", "H 2.922 -0.506 -1.466", "H 0.830 -0.825 -2.566", "H 2.075 1.577 2.952", "H 3.452 -0.083 1.913", "H 1.737 -0.742 3.444", "H -2.718 -0.118 0.635", "H -1.685 -0.362 2.764", "H -1.795 -2.237 1.290", "H -2.966 -1.605 -1.848", "H -1.471 -2.014 -1.865", "H 0.222 -2.791 -0.522", "H -0.821 -3.917 -0.762", "H -1.863 0.442 -1.971", "H -1.255 1.542 -1.047"], "held point 1": ["Si 1.483 1.566 -1.665", "O 1.213 0.720 -0.278", "Si 0.658 0.671 1.261", "Si -0.339 -1.389 1.804", "Si -0.482 2.657 1.830", "Si -2.941 0.447 0.013", "F 2.027 0.741 2.183", "O -0.779 -0.870 -2.179", "O 1.451 -2.400 -1.836", "O 2.867 -2.224 0.522", "H 2.025 0.643 -2.684", "H 2.473 2.638 -1.394", "H 0.223 2.182 -2.143", "H -0.508 -2.280 0.633", "H 0.533 -2.098 2.788", "H -1.648 -1.174 2.470", "H 0.524 3.667 2.269", "H -1.230 3.230 0.684", "H -1.412 2.422 2.963", "H -3.280 1.061 1.364", "H -4.018 -0.637 0.023", "H -3.689 1.460 -0.851", "H -1.264 -0.464 -1.405", "H -1.457 -1.377 -2.650", "H 2.032 -2.111 -2.555", "H 0.643 -1.833 -1.921", "H 2.564 -2.970 1.058", "H 2.331 -2.277 -0.305"], "intermediate 2": ["Si 1.362 -3.599 0.940", "O 1.292 -2.246 0.013", "Si 1.301 -0.597 -0.091", "Si 0.508 0.432 1.858", "Si 0.605 0.070 -2.222", "Si -1.840 -1.579 -0.040", "F 2.938 -0.301 -0.072", "O -0.751 3.761 -0.561", "O -2.564 1.728 -0.308", "O 1.747 2.598 -0.396", "H 0.460 -4.626 0.372", "H 0.971 -3.300 2.339", "H 2.754 -4.118 0.932", "H -0.494 1.486 1.584", "H -0.081 -0.562 2.794", "H 1.641 1.080 2.590", "H 1.779 0.545 -3.016", "H -0.380 1.174 -2.185", "H 0.021 -1.073 -2.972", "H -1.586 -2.512 1.134", "H -1.713 -2.601 -1.158", "H -3.366 -1.560 0.046", "H -0.936 4.363 0.177", "H -1.411 3.030 -0.464", "H -2.140 0.836 -0.233", "H -3.130 1.660 -1.093", "H 2.147 2.875 0.441", "H 0.863 3.036 -0.409"], "saddle 2": ["Si 1.223 -3.591 0.582", "O 1.941 -2.122 0.407", "Si 1.781 -0.498 0.151", "Si 0.717 0.468 2.009", "Si 0.966 -0.151 -2.025", "Si -2.271 -1.140 0.042", "F 3.349 -0.007 0.178", "O -0.894 3.462 -0.602", "O -2.944 1.858 -0.453", "O 1.583 2.364 -0.335", "H 0.470 -3.949 -0.644", "H 0.304 -3.583 1.744", "H 2.298 -4.587 0.809", "H -0.528 1.178 1.634", "H 0.362 -0.594 2.991", "H 1.631 1.425 2.691", "H 2.019 0.458 -2.882", "H -0.229 0.725 -2.037", "H 0.588 -1.457 -2.633", "H -0.781 -1.402 0.094", "H -2.715 -2.168 -0.970", "H -2.722 -1.755 1.345", "H -1.065 4.150 0.058", "H -1.695 2.835 -0.548", "H -2.680 0.555 -0.254", "H -3.447 1.860 -1.283", "H 2.060 2.892 0.322", "H 0.681 2.774 -0.391"], "the products' complex": ["Si -1.994 -0.413 2.343", "O -0.693 -0.667 1.398", "Si -0.376 -0.824 -0.338", "Si -1.141 1.326 -0.942", "Si -1.729 -2.722 -0.697", "Si 1.655 1.690 2.460", "F 0.032 -0.995 -2.140", "O 1.282 -1.082 -0.060", "O 3.113 0.655 -1.255", "O 1.669 0.441 -3.694", "H -3.256 -0.474 1.551", "H -1.938 0.920 2.999", "H -2.068 -1.446 3.409", "H -2.180 1.244 -2.010", "H -0.047 2.176 -1.496", "H -1.756 2.096 0.180", "H -2.815 -2.448 -1.684", "H -0.933 -3.854 -1.260", "H -2.401 -3.244 0.530", "H 1.020 2.075 1.180", "H 2.298 0.361 2.333", "H 0.642 1.653 3.540", "H 2.495 0.048 -0.791", "H 1.477 -1.087 0.889", "H 2.731 0.703 -2.156", "H 1.199 1.254 -3.934", "H 1.020 -0.078 -3.163", "H 2.695 2.693 2.807"]}, "run_times": ["search by a learned potential (OrbMol-v2) plus a model of solvation (28 atoms): 640 s on 32 vCPUs (AMD EPYC).", "convergence of saddles, with the descents to their ends, by B3LYP-D4 in C-PCM water, in PySCF, 6 runs (28 atoms): 391 to 2,218 s each on 8 vCPUs (AMD EPYC).", "relaxation of the lowest candidates by B3LYP-D4 in C-PCM water, in PySCF, 5 runs (18 to 28 atoms): 213 to 680 s each on 8 vCPUs (AMD EPYC, Intel Xeon).", "vibrations by B3LYP-D4 in C-PCM water, in PySCF, 7 runs (28 atoms): 449 to 666 s each on 32 vCPUs (AMD EPYC, Intel Xeon).", "search by a learned potential (OrbMol-v2) plus a model of solvation, 3 runs (10 to 18 atoms): 147 to 273 s each on 16 vCPUs (AMD EPYC, Intel Xeon).", "vibrations by B3LYP-D4 in C-PCM water, in PySCF, 2 runs (15 to 18 atoms): 118 to 272 s each on 16 vCPUs (AMD EPYC).", "relaxation of the lowest candidates by B3LYP-D4 in C-PCM water, in PySCF, 4 runs (2 to 15 atoms): 12 to 177 s each on 4 vCPUs (AMD EPYC, Intel Xeon).", "vibrations by B3LYP-D4 in C-PCM water, in PySCF, 3 runs (2 to 10 atoms): 7 to 75 s each on 4 vCPUs (AMD EPYC, Intel Xeon).", "search by a learned potential (OrbMol-v2) plus a model of solvation, 2 runs (2 to 5 atoms): 11 to 16 s each on 4 vCPUs (AMD EPYC).", "def2-TZVPD single points in PySCF, in four functionals in SMD water, and in ωB97M-V also in C-PCM and a vacuum, 12 runs (2 to 28 atoms): 11 to 1,175 s each on 4 vCPUs (AMD EPYC, Intel Xeon)."]}